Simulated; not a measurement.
{"formula": "Gd10Si8O3", "space_group": "P6/mmm", "property": "relaxed structure and formation energy", "method": {"name": "r²SCAN", "program": "dft", "known_error": "On alloys and other crystals with few anions or none in our tests, it missed measured formation enthalpies by 0.05 eV per atom and volumes by 1.5% on average. Its competing phases and elements may have used any of our builds. Put on one zero, their energies agreed within 0.13 meV per atom in nine of ten, but about one magnetic run in fifty ended in another state."}, "notes": ["A learned potential took the relaxation's first steps, and DFT finished it. No distortion of lower symmetry was looked for, except any that an order of spins or orbitals brings, so the crystal may be unstable against one.", "The hull is built from a list of measured and predicted phases of these elements, in the same method. Most of those were relaxed by a learned potential and then loosely by DFT, which in a few left the potential's cell as it was.", "The states at the Fermi level are averaged over about 0.1 eV.", "A label such as Gd1 counts that element's sites, in the structure's order.", "The formation energy is relative to ferromagnetic hcp Gd, diamond Si and O₂ molecules.", "Our list of phases has no other structure of this formula, so none was compared.", "r²SCAN can choose the wrong magnetic order in a metal."], "caution": "Some of these results are doubtful; see the notes after them.", "values": {"formation_energy_eV_per_atom": -1.448, "energy_above_hull_meV_per_atom": 86, "cohesive_energy_eV_per_atom": 5.55, "band_gap_eV": 0.0, "states_at_fermi_level_per_eV_per_atom": 0.28, "unenhanced_sommerfeld_coefficient_mJ_per_K2_per_mol_of_atoms": 0.65, "density_g_per_cm3": 7.21, "volume_Å3_per_atom": 20.23, "magnetic_order": "ferrimagnetic", "kind_of_order_is_decided_in_this_method": false, "net_moment_μB_per_formula_unit": 58.79, "dimensions_of_bonding": 3, "is_polar": false, "nearest_neighbours_Å": {"Gd–O": 2.21, "Si–Si": 2.35, "Gd–Si": 2.91}, "neighbours": {"Gd1": "12 Si at 3.23 Å and 6 Gd at 3.86 Å", "Gd2": "2 O at 2.21 Å (180° apart), 4 Si (2 at 2.91 and 2 at 3.04 Å) and 8 Gd at 3.51 Å", "Gd3": "2 O at 2.72 Å (150° apart), 6 Si (4 at 3.10 and 2 at 3.13 Å) and 9 Gd (4 at 3.51, 2 at 3.83 and 3 at 3.86 Å)", "Si1": "9 Gd (3 at 3.04 and 6 at 3.13 Å) [tricapped trigonal prism]", "Si2": "2 Si at 2.35 Å (120° apart) and 7 Gd (1 at 2.91, 4 at 3.10 and 2 at 3.23 Å)", "O": "6 Gd (2 at 2.21 and 4 at 2.72 Å, the nearest two 180° apart) [OGd₆ octahedron, uneven bonds]"}, "lowest_mixture_of_other_formulas": [{"formula": "GdSi", "space_group": "Cmcm", "share_of_atoms": 0.762, "formation_energy_eV_per_atom": -0.85, "structure_is_by_analogy": true}, {"formula": "Gd2O3", "space_group": "Ia-3", "share_of_atoms": 0.238, "formation_energy_eV_per_atom": -3.722, "structure_is_from": "the Materials Project"}], "energy_above_that_mixture_meV_per_atom": 86}, "structure": {"cell": {"a": 10.525, "c": 4.429}, "sites": [["Gd", "1a", 0, 0, 0], ["Gd", "3g", 0.5, 0, 0.5], ["Gd", "6l", 0.2119, 0.4238, 0], ["Si", "2d", "1/3", "2/3", 0.5], ["Si", "6k", 0.2233, 0, 0.5], ["O", "3f", 0.5, 0, 0]], "relaxed_in": "r²SCAN", "before_relaxation": {"source": "a guess, made by putting other elements into another crystal's structure, and relaxing or resizing it with learned potentials", "space_group": "P6/mmm", "cell": {"a": 10.455, "c": 4.453}, "sites": [["Gd", "1a", 0, 0, 0], ["Gd", "3g", 0.5, 0, 0.5], ["Gd", "6l", 0.2107, 0.4214, 0], ["Si", "2d", "1/3", "2/3", 0.5], ["Si", "6k", 0.2236, 0, 0.5], ["O", "3f", 0.5, 0, 0]]}}, "notes_on_the_results": {"notes": ["The GdSi in the mixture lies 12 meV per atom below a measured form, which is in space group Pnma (COD 9007791).", "The relaxed crystal is itself among the listed phases, one built by analogy with a form of Ce₁₀Si₈O₃.", "The magnetic order is undecided, since the lowest states are too close to rank with confidence."]}, "run_times": {"relaxation_and_ground_state": ["The learned potential PET-OMat, first guess at the structure, which DFT may not use (21 atoms): 6 s on 4 vCPUs (AMD EPYC).", "r²SCAN single point (21 atoms, 45 k-points, spin-polarised): 36 s on 4 vCPUs (AMD EPYC).", "r²SCAN single point, 77 runs (spin-polarised): from 11 s to 65 s (both of those: 21 atoms, 128 k-points, light settings) on 16 vCPUs, summing to 42 min.", "r²SCAN relaxation, 2 runs (21 atoms, spin-polarised): 27 s (144 k-points, 5 steps) and 36 s (275 k-points, 4 steps) on 16 vCPUs (AMD EPYC).", "r²SCAN single point with band energies (21 atoms, 275 k-points, bands at 88 k-points, spin-polarised): 60 s on 16 vCPUs (AMD EPYC).", "Together these used 12 vCPU-hours."]}}